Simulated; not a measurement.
{"formula": "CoSn4", "space_group": "P4/mmm", "property": "magnetic moments under pressure", "method": {"name": "r²SCAN, from cells of slightly less and more volume with the shape and atoms relaxed, at 0 K", "program": "dft", "known_error": "In our tests of r²SCAN on three strongly magnetic metals, the net moment's fall with pressure was within 12% of the measured one in two of them, but three times too small in YFe₂, and in 29 crystals whose d ln m/d ln V was 1 or more, another meta-GGA found no magnetic order in half, and typically differed by a factor of two in the rest."}, "notes": ["The values leave out spin–orbit coupling.", "The remaining notes are on the crystal's structure and ground state.", "r²SCAN puts the magnetic metals Cr, Fe and Co too low in energy beside many of their compounds, so one that has been made can seem unstable, most of all where that element is among its competing phases. r²SCAN puts grey tin, the reference for Sn, about 0.1 eV per atom too far below white tin, the metal (against the real difference in Mehl et al., arXiv:2010.07168). So a metal's formation energy can be about 0.1 eV too high for each Sn atom, as our fit to measured intermetallics also finds, with a wide scatter. That changes its energy above the hull only where elemental Sn is a competing phase.", "r²SCAN can give a metal moments that are too large, or that the real one lacks, and can choose the wrong order."], "caution": "The crystal's structure or ground state is in some doubt; see the notes after the results.", "values": {"log_moment_slope_with_log_volume": 5.17, "hydrostatic_bulk_modulus_GPa": 66.0}, "structure": {"cell": {"a": 4.381, "c": 6.04}, "sites": [["Co", "1a", 0, 0, 0], ["Sn", "4i", 0, 0.5, 0.2557]], "relaxed_in": "r²SCAN", "starting_structure": "a calculated one from the Alexandria database"}, "ground_state": {"method": "r²SCAN", "program": "dft", "energy_above_hull_meV_per_atom": 90, "magnetic_order": "antiferromagnetic"}, "notes_on_the_results": {"notes": ["With 2% less and more volume (steps of 0.02 in ln V), and the shape and atoms relaxed, in the same magnetic order, the pressure changes by +1.39 and −1.25 GPa, which is a bulk modulus of 66.0 GPa. Each 1% of volume changes a by 0.35% and c by 0.30%.", "The integral of the spin density's size, which is 0.25 μB per atom, changes by −10.58% when squeezed and by +10.09% when stretched, so d ln m/d ln V is 5.17.", "The remaining notes are on the crystal's structure and ground state.", "The crystal's relaxation moved far from the starting structure.", "The crystal's relaxation began in space group P4/nbm with 10 atoms in the primitive cell, and ended within 0.03 Å of the higher symmetry of space group P4/mmm."]}, "run_times": {"this_property": ["r²SCAN relaxation in a fixed cell, 5 runs (20 atoms, 192 k-points, spin-polarised): from 33 s (1 step) to 66 s (3 steps) on 16 vCPUs (AMD EPYC), summing to 3.8 min."]}}